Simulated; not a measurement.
{"formula": "Cs6OS2", "space_group": "P2_1/c", "property": "electric field gradients and quadrupole couplings", "method": {"name": "r²SCAN+rVV10", "program": "dft", "known_error": "In our tests on 74 crystals, 83 quadrupole couplings of various elements lay typically 10% from the measured ones, and within 25% four times in five, though small ones can be far off."}, "notes": ["The gradients are for atoms at rest. Vzz is the tensor's principal value of largest size. A coupling is the size of eQVzz/h, for the isotope's tabulated quadrupole moment Q (Stone, IAEA, INDC(NDS)-0833, 2021). A site's number counts its element's sites in the structure's order.", "The remaining notes are on the crystal's structure and ground state.", "The gap in r²SCAN+rVV10 is typically 20 to 30% too narrow, by our tests."], "caution": "Some of these results are doubtful; see the notes after them.", "values": {"sites": {"Cs1": {"Vzz_1e21_V_per_m2": 6.17, "asymmetry": 0.95, "isotope": "133Cs", "quadrupole_coupling_size_MHz": 0.512, "highest_NQR_line_MHz": 0.099}, "Cs2": {"Vzz_1e21_V_per_m2": 9.1, "asymmetry": 0.29, "isotope": "133Cs", "quadrupole_coupling_size_MHz": 0.755, "highest_NQR_line_MHz": 0.16}, "Cs3": {"Vzz_1e21_V_per_m2": 6.79, "asymmetry": 0.28, "isotope": "133Cs", "quadrupole_coupling_size_MHz": 0.563, "highest_NQR_line_MHz": 0.12}, "O": {"Vzz_1e21_V_per_m2": -0.28, "asymmetry": 0.5, "Vzz_axis": "at 36° to its shortest bond (to Cs)", "isotope": "17O", "quadrupole_coupling_size_MHz": 0.175, "highest_NQR_line_MHz": 0.05}, "S": {"Vzz_1e21_V_per_m2": 1.24, "asymmetry": 0.64, "isotope": "33S", "quadrupole_coupling_size_MHz": 2.09, "highest_NQR_line_MHz": 1.11}}}, "structure": {"cell": {"a": 7.678, "b": 7.801, "c": 13.308, "beta": 125.03}, "sites": [["Cs", "4e", 0.1837, 0.0077, 0.2471], ["Cs", "4e", 0.2348, 0.7103, 0.032], ["Cs", "4e", 0.3256, 0.2031, 0.0364], ["O", "2a", 0, 0, 0], ["S", "4e", 0.2611, 0.0468, 0.7505]], "relaxed_in": "r²SCAN+rVV10", "starting_structure": "a calculated one from the Alexandria database"}, "ground_state": {"method": "r²SCAN+rVV10", "program": "dft", "energy_above_hull_meV_per_atom": 6, "magnetic_order": "none"}, "notes_on_the_results": {"notes": ["By Löwdin's projections, O's p orbital along the axis of Vzz holds 1.62 electrons, and the two across it 1.62 each on average. These counts move charge from anions to cations, so they compare only between sites with like neighbours, and to about 0.03 electron. In our tests an imbalance of under 0.2 electron followed the gradient poorly.", "Where the asymmetry is near 1, Vzz's sign and axis say little.", "The remaining notes are on the crystal's structure and ground state.", "The crystal's relaxation moved far from the starting structure."]}, "run_times": {"this_property": ["r²SCAN+rVV10 single point with electric field gradients (18 atoms, 75 k-points): 16 s on 16 vCPUs (Intel Xeon).", "r²SCAN+rVV10 single point (18 atoms, 75 k-points): 24 s on 16 vCPUs (Intel Xeon).", "Together these used 11 vCPU-minutes."]}}